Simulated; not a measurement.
{"formula": "Cs2PbMnCl6", "space_group": "Fm-3m", "property": "electric field gradients and quadrupole couplings", "method": {"name": "r²SCAN+U+rVV10 (U = 1.7 eV on Mn)", "program": "dft", "known_error": "In our tests on 74 crystals, none a known magnet or with a U, 83 quadrupole couplings lay typically 10% from the measured ones, but small ones can be far off, and in four salts with nearly degenerate d orbitals Fe's Mössbauer splittings were mostly 1.6 to 3 times too large."}, "notes": ["The gradients are for atoms at rest. Vzz is the tensor's principal value of largest size. A coupling is the size of eQVzz/h, for the isotope's tabulated quadrupole moment Q (Stone, IAEA, INDC(NDS)-0833, 2021).", "Spin–orbit coupling is left out, which can move the gradients at and beside Pb. In our tests it moved some heavy elements' by next to nothing, and Bi's in Bi₂Se₃ by over half.", "We haven't compared a gradient at Pb with measurement, so the known error doesn't cover it.", "The gradients are those of the magnetic state, whose order, uneven filling of the orbitals or slight distortion can give a site a gradient or an asymmetry that the structure's symmetry forbids. Where it makes a site's atoms differ, the largest is given. An NQR line leaves out the hyperfine field of that order, which would split it.", "The remaining notes are on the crystal's structure and ground state.", "In our tests on five chlorides and bromides, the gap in r²SCAN with a U was up to 1.5 eV too narrow.", "With spin–orbit coupling a gap in r²SCAN+U+rVV10 is usually too narrow, so it needn't be nearer the real one than the gap without.", "r²SCAN+U+rVV10 can choose the wrong magnetic order, or give one to a crystal that really has none."], "structure": {"cell": {"a": 10.686}, "sites": [["Cs", "8c", 0.25, 0.25, 0.25], ["Pb", "4a", 0, 0, 0], ["Mn", "4b", 0.5, 0.5, 0.5], ["Cl", "24e", 0.2644, 0, 0]], "relaxed_in": "r²SCAN+U+rVV10 (U = 1.7 eV on Mn)", "starting_structure": "a calculated one from the Alexandria database"}, "values": {"sites": {"Cs": {"Vzz_1e21_V_per_m2": 0.0}, "Pb": {"Vzz_1e21_V_per_m2": -0.2, "asymmetry": 0.0}, "Mn": {"Vzz_1e21_V_per_m2": 0.0}, "Cl": {"Vzz_1e21_V_per_m2": 8.82, "asymmetry": 0.0, "Vzz_axis": "along ⟨100⟩ (towards a neighbouring Mn)", "isotope": "35Cl", "quadrupole_coupling_size_MHz": 17.4, "highest_NQR_line_MHz": 8.72}}}, "ground_state": {"method": "r²SCAN+U+rVV10", "program": "dft", "energy_above_hull_meV_per_atom": 8, "magnetic_order": "antiferromagnetic"}, "notes_on_the_results": {"notes": ["Among the atoms of Cl, Vzz lies along 3 different directions.", "By Löwdin's projections, Cl's p orbital along the axis of Vzz holds 1.76 electrons, and the two across it 1.89 each on average. These counts move charge from anions to cations, so they compare only between sites with like neighbours, and to about 0.03 electron. In our tests an imbalance of under 0.2 electron followed the gradient poorly."]}, "run_times": {"this_property": ["r²SCAN+U+rVV10 single point with electric field gradients (20 atoms, 64 k-points, spin-polarised): 42 s on 16 vCPUs (Intel Xeon).", "r²SCAN+U+rVV10 single point (20 atoms, 64 k-points, spin-polarised): 28 s on 16 vCPUs (Intel Xeon).", "Together these used 19 vCPU-minutes."]}}